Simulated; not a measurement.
{"formula": "Ca2CoPdO5", "space_group": "Cmc2_1", "property": "magnetic ground state among collinear orders", "method": {"name": "r²SCAN+U (U = 2.3 eV on Co)", "program": "dft", "known_error": "On oxides and halides with a U in our tests, it told rightly whether a magnet has a net moment or is an antiferromagnet in 158 of 184, missed measured ordered moments by 0.3 μB on average, and gave an order to 10 of 11 that really have none. Its competing phases and elements may have used one too. Put on one zero, their energies agreed within 0.13 meV per atom in nine of ten, but about one magnetic run in fifty ended in another state."}, "notes": ["The moments are spins alone, and a site's is that within a sphere whose radius is about 0.4 of its atom's shortest bond.", "A label such as O5 counts that element's sites, in the structure's order.", "In our tests on oxides, the gap in r²SCAN with a U missed measured ones by 0.5 eV on average, and was about as often too wide as too narrow."], "caution": "Some of these results are doubtful; see the notes after them.", "values": {"magnetic_order": "antiferromagnetic", "kind_of_order_is_decided_in_this_method": true, "net_moment_μB_per_formula_unit": 0.0, "site_moments_μB": {"Co": [2.4, -2.4], "O5": [0.07, -0.07]}, "list_of_orders": [{"order": "the ground state's order (spins opposed in all of the Co–Co pairs at 3.19 Å and all at 4.80 Å)", "energy_meV_per_magnetic_atom": -38}, {"order": "spins opposed in all of the Co–Co pairs at 3.19 Å and half at 4.80 Å", "energy_meV_per_magnetic_atom": -37}, {"order": "spins opposed in all of the Co–Co pairs at 3.19 Å and none at 4.80 Å", "energy_meV_per_magnetic_atom": -36}, {"order": "spins opposed in half of the Co–Co pairs at 3.19 Å and all at 4.80 Å", "energy_meV_per_magnetic_atom": -23}, {"order": "parallel spins", "energy_meV_per_magnetic_atom": 0}]}, "structure": {"cell": {"a": 3.183, "b": 13.846, "c": 9.478}, "sites": [["Ca", "4a", 0, 0.1113, 0], ["Ca", "4a", 0, 0.1248, 0.4039], ["Co", "4a", 0, 0.4777, 0.2236], ["Pd", "4a", 0, 0.2217, 0.6848], ["O", "4a", 0, 0.079, 0.6523], ["O", "4a", 0, 0.2749, 0.0485], ["O", "4a", 0, 0.2893, 0.32], ["O", "4a", 0, 0.3724, 0.6967], ["O", "4a", 0, 0.4979, 0.4232]], "relaxed_in": "r²SCAN+U (U = 2.3 eV on Co)", "starting_structure": "a calculated one from the Alexandria database"}, "ground_state": {"method": "r²SCAN+U", "program": "dft", "energy_above_hull_meV_per_atom": 76}, "notes_on_the_results": {"notes": ["By their coarse meshes of k-points, the list's energies can be several meV off.", "The crystal's relaxation moved far from the starting structure.", "Spins are opposed in all of the Co–Co pairs at 3.18 Å. The spins form alternating (112) layers, 2.6 Å apart.", "This is the lowest state found from 17 collinear starts. The list's distances and energies, per Co, are from rougher runs with fewer k-points, on the structure relaxed from parallel spins. With the two compared states relaxed and with the full k-points, this state lies 40 meV per Co below parallel spins. The list leaves out further states, from −13.2 up.", "The electrons with a U may settle in several states, and this is the lowest that a search found in this cell."]}}